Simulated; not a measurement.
{"formula": "Sc2Ir5ZnB2", "space_group": "P4/mbm", "property": "electric field gradients and quadrupole couplings", "method": {"name": "r²SCAN", "program": "dft", "known_error": "These runs use's own PAW data, which differ from the ground state's."}, "notes": ["The gradients are for atoms at rest. Vzz is the tensor's principal value of largest size. A coupling is the size of eQVzz/h, for the isotope's tabulated quadrupole moment Q (Stone, IAEA, INDC(NDS)-0833, 2021). A site's number counts its element's sites in the structure's order.", "Spin–orbit coupling is left out, which can move the gradients at and beside Ir. In our tests it moved some heavy elements' by next to nothing, and Bi's in Bi₂Se₃ by over half."], "caution": "Some of these results are doubtful; see the notes after them.", "structure": {"cell": {"a": 9.399, "c": 3.004}, "sites": [["Sc", "4g", 0.1772, 0.6772, 0], ["Ir", "2c", 0, 0.5, 0.5], ["Ir", "8j", 0.069, 0.2168, 0.5], ["Zn", "2a", 0, 0, 0], ["B", "4g", 0.3738, 0.8738, 0]], "relaxed_in": "r²SCAN", "starting_structure": "a calculated one from the Alexandria database"}, "values": {"sites": {"Sc": {"Vzz_1e21_V_per_m2": -1.3, "asymmetry": 0.29, "isotope": "45Sc", "quadrupole_coupling_size_MHz": 6.92, "highest_NQR_line_MHz": 1.47}, "Ir1": {"Vzz_1e21_V_per_m2": 19.5, "asymmetry": 0.34, "Vzz_axis": "along c", "isotope": "191Ir", "quadrupole_coupling_size_MHz": 385, "highest_NQR_line_MHz": 196}, "Ir2": {"Vzz_1e21_V_per_m2": -5.19, "asymmetry": 0.74, "Vzz_axis": "at right angles to c", "isotope": "191Ir", "quadrupole_coupling_size_MHz": 102, "highest_NQR_line_MHz": 55.7}, "Zn": {"Vzz_1e21_V_per_m2": 1.96, "asymmetry": 0.0, "isotope": "67Zn", "quadrupole_coupling_size_MHz": 5.77, "highest_NQR_line_MHz": 1.73}, "B": {"Vzz_1e21_V_per_m2": 0.32, "asymmetry": 0.23, "isotope": "11B", "quadrupole_coupling_size_MHz": 0.31, "highest_NQR_line_MHz": 0.156}}}, "ground_state": {"method": "r²SCAN", "program": "dft", "energy_above_hull_meV_per_atom": 0, "magnetic_order": "none"}, "notes_on_the_results": {"notes": ["At Ir2, a coarser mesh of k-points changes the gradient by 10%.", "By Löwdin's projections in the DFT code, Ir1's d orbitals hold 7.89 electrons, and dxy + dx²−y² − (dxz + dyz)/2 − dz² is +0.12, with z along the axis of Vzz; Ir2's d orbitals hold 8.05 electrons, and dxy + dx²−y² − (dxz + dyz)/2 − dz² is +0.02, with z along the axis of Vzz. These counts move charge from anions to cations, so they compare only between sites with like neighbours, and to about 0.03 electron. A positive imbalance makes Vzz more positive, but uneven p orbitals, which aren't counted, often outweigh it.", "The gradient at Ir1 and Ir2 is less sure than the known error says.", "At Sc, Zn and B, a coarser mesh of k-points may change the gradient by up to a quarter, or by 0.04 × 10²¹ V/m² where it is small."]}, "run_times": {"this_property": ["r²SCAN single point with electric field gradients (20 atoms, 700 k-points): 3.7 min on 4 vCPUs (Intel Xeon).", "r²SCAN single point with electric field gradients on a coarser k-mesh as a check (20 atoms, 324 k-points): 35 s on 4 vCPUs (Intel Xeon).", "r²SCAN single point (20 atoms, 324 k-points): 18 s on 16 vCPUs (AMD EPYC).", "Together these used 22 vCPU-minutes."]}}